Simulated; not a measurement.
{"formula": "ZrTiTe3", "space_group": "Cmc2_1", "property": "plasma frequency and Fermi velocity", "method": {"name": "r²SCAN+rVV10", "program": "The DFT code and BoltzTraP2 26.3.1", "known_error": "In our tests on 28 metals, its plasma frequencies missed the measured ones by 13% in the median and were mostly too high, most of all in the magnets Fe and FeSn, at 1.7 and 2.6 times the measured."}, "notes": ["BoltzTraP2 interpolated the bands from 351 irreducible k-points. The sums over the Fermi surface are at 300 K, without spin–orbit coupling. The plasma frequency is Drude's, unscreened. All electrons are taken to have one mean free path λ, which isn't calculated. Correlations that make electrons heavier are left out.", "These are the figures of the magnetic order that is given, and can change much with that order.", "The remaining notes are on the crystal's structure and ground state.", "r²SCAN+rVV10 can give a metal moments that are too large, or that the real one lacks, and can choose the wrong order."], "caution": "Some of these results are doubtful; see the notes after them.", "structure": {"cell": {"a": 3.97, "b": 20.589, "c": 6.906}, "sites": [["Zr", "4a", 0, 0.1591, 0], ["Ti", "4a", 0, 0.3366, 0.0732], ["Te", "4a", 0, 0.076, 0.6843], ["Te", "4a", 0, 0.2438, 0.3755], ["Te", "4a", 0, 0.411, 0.7132]], "relaxed_in": "r²SCAN+rVV10", "starting_structure": "a calculated one from the Alexandria database"}, "values": {"plasma_frequency_eV": 0.88, "rms_fermi_velocity_1e5_m_per_s": 2.09, "resistivity_times_mean_free_path_1e-16_ohm_m2": 148, "lowest_plasma_frequency_eV": 0.65, "highest_plasma_frequency_eV": 1.21, "resistivity_times_mean_free_path_along_best_axis_1e-16_ohm_m2": 90.2, "resistivity_times_mean_free_path_along_worst_axis_1e-16_ohm_m2": 222, "spin_polarisation_of_current_percent": -15}, "ground_state": {"method": "r²SCAN+rVV10", "program": "dft", "energy_above_hull_meV_per_atom": 90, "magnetic_order": "ferromagnetic", "kind_of_order_is_decided_in_this_method": false}, "notes_on_the_results": {"notes": ["The plasma frequency is 1.21 eV along a, 0.68 along b and 0.65 along c, with a root mean square of 0.88.", "The resistivity times λ is 90.2 × 10⁻¹⁶ Ω m² along a, 216 along c and 222 along b, with a harmonic mean of 148.", "The mean plasma frequency is 0.58 eV for the majority spin and 0.67 eV for the minority spin, which add in squares. In these sums the two spins have 0.15 and 0.04 states per eV and atom, with root-mean-square velocities of 1.54 and 3.32 × 10⁵ m/s. With one relaxation time, the current's spin polarisation is 15%, in favour of the minority spin.", "In this method it has few carriers, whose number rests on a slight overlap of the bands, so these figures are only rough.", "The remaining notes are on the crystal's structure and ground state.", "Another structure of this formula, one from Alexandria in space group P2_1/m, lies 72 meV per atom below the crystal.", "The magnetic order is undecided, since the lowest states are too close to rank with confidence."]}, "run_times": {"this_property": ["r²SCAN+rVV10 single point with band energies, 5 runs (10 atoms, 320 k-points, spin-polarised): from 27 s (bands at 156 k-points) to 2.0 min (bands at 320 k-points) on 16 vCPUs, summing to 6.1 min.", "BoltzTraP2, band interpolation and Boltzmann transport, 3 runs (10 atoms, 12 bands): from 2 s (62 irreducible k-points) to 5 s (351 irreducible k-points) on 4 vCPUs (AMD EPYC), summing to 10 s.", "Together these used 98 vCPU-minutes."]}}